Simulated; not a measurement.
{"series": "Guests put into the same voids of amorphous Ir₄₅Ta₅₅, in which only the guest changes", "guest": "Hf", "host": "amorphous Ir₄₅Ta₅₅", "what": "One extra Hf atom, put in turn into each cell's roomiest void and the roomiest that lies 4.5 Å or more from that, and the lowest way that was found out of the place in which it comes to rest. That can be the site of a host atom, which it has pushed away. These are single hops, often uphill or with neighbours moving too, and not a path across the film.", "method": "Plane-wave PAW DFT in our DFT code, in neutral cells at the host's own lattice, with a Gaussian smearing of 0.1 eV and no vibrational terms. r²SCAN relaxed the atoms to about 0.025 eV/Å, and ran climbing-image elastic bands to 0.06, at the one k-point (¼, ¼, ¼) and without the program's default test that a top has only one unstable direction. Its energies are single points with a search for lower electronic states, on a shifted 2×2×2 mesh, with a smooth cutoff centred on 570 eV, and are extrapolated to no smearing. PBEsol and RPBE have the same structures, scaled to the host's volume in that functional, with no relaxation or search of their own, so a very low barrier can come out negative. They start from r²SCAN's state, or for a foreign guest from V to Ni afresh, with a moment on it.", "search": "The learned potential PET-MAD-S 1.6 let the guest fall, up to six times, to any lower state that it found within 2 Å or behind a barrier under 0.3 eV. It then pulled it in up to 16 directions until it rested in a well 2 Å or more away, and relaxed up to six of those paths. r²SCAN ran up to four of the lowest. From r²SCAN's start, another learned potential then made bands to up to 32 points around the guest, and r²SCAN ran up to three of the lowest. Where r²SCAN met a lower start, both searches proposed again from there, for up to six rounds in all. r²SCAN's lowest band from the last start that moves the guest 1.8 Å or more is given, with any that ends in a well preferred.", "definitions": "The solution energy is the cell's with the guest, less the host's and that of an atom of the guest's element. Where the host relaxed to a lower state once the guest was taken out, that state is the reference (host_settled_by_eV). The barrier is the path's top over its start, and the top over the element is the sum of those two. Any settling of the glass along the path counts in its top and end. An element's reference is its crystal, relaxed in each functional: hexagonal close-packed Hf. A rate is (kT/h) exp(−barrier/kT), with that prefactor assumed, for a guest that is already at the start. It ignores the hop back, and so is no rate of diffusion. Neighbours lie within 0.45 Å of the sum of the two covalent radii. Charges and volumes are Bader's, and are null where the program warned of unstable basins at or beside the guest, and for Be, whose charges proved erratic. Moments are Hirshfeld's, and in a host that is otherwise no magnet a small one on the cell alone may be an artefact. atoms_near lists those within 3.6 Å of the guest, by their x, y and z from it in Å. band is at the one k-point, and gives each image's distance of the guest from its start in Å, and its energy in eV. Of the other bands, an unfinished one was usually stopped as too high, so its top is no saddle, and one to no well ends under 0.05 eV below its top. band's_warnings are the program's own codes. estimated_change_at_a_relaxed_volume_eV comes from the pressures and the bulk modulus, and isn't included in any value.", "lab_check": "This missed its check. In 16 scored cases in glasses of metals alone, the main method's mean barrier was on average 48% from the measured activation energy of diffusion (Hahn et al., 1987; Dörner and Mehrer, 1991; Sharma et al., 1994; Faupel et al., 2003; Rigoni et al., 2024), and too low in all, where our mark was 20%. So these single hops' barriers and rates shouldn't be taken for those of long-range diffusion. Changes between guests in one glass were off by a mean of 0.18 eV, or 65% of their measured size, and 8 of the 8 over 0.3 eV had the right sign. Ag's mean barrier in CuZr was 32% over a doubtful measurement that we had set aside beforehand. No solution energy was checked.", "known_errors": "Sites differ, so in nitrides and carbides a case's mean solution energy has a standard error of about 0.24 eV (34% of its typical size), and its mean barrier one of 0.23 eV (18%). In other hosts those are 0.16 eV (26%) and 0.18 eV (16%). A missed path leaves a barrier too high, and a missed site leaves a solution energy too high and usually its barrier too low. A settling of the glass that no run exposed counts as binding, and leaves a solution energy too low. The later rounds of the search lowered the first round's top by over 0.1 eV in 161 of 791 voids. In 5% of hops the motion across the top is chiefly the host's, so the barrier of the guest's own step may differ. In 15 cases, a search twice as hard from another seed moved 90 solution energies by a mean of 0.24 eV (31% of their mean size): 22 down and 14 up by over 0.1 eV, and at worst by 2.0. It moved 88 barriers by a mean of 0.29 eV (22% of their mean size): 22 down and 24 up by over 0.1 eV, and at worst by 2.5. It moved those 15 cases' mean barriers by a mean of 0.16 eV (12% of their mean size). Going from the one k-point to the mesh moved 1309 barriers of voids and vacancies by a mean of 0.05 eV (5% of their mean size), and a 3×3×3 mesh then moved 16 voids' barriers by a mean of 0.02 eV (1% of their mean size). VASP's r²SCAN, on the same structures, differed from 23 barriers by a mean of 0.005 eV (0.5% of their mean size). The test of a top's order left 13 voids' barriers unchanged, 12 of them in metallic glasses. Three more, in trial cells of nitrides, gave no comparison, as the repeat found a lower start. No larger cell was tried.", "the_host": {"cells": "3 periodic cells with no surface, chosen from four or five for a low energy and no strong Bragg peak, though so small a cell can be partly ordered or demixed. Learned potentials quenched them from the melt (NEP89, under 1 GPa, at about 40 and 100 K/ps; PET-MAD-S 1.6 at about 70 K/ps). The learned PET-MAD-S 1.6 annealed each briefly and kept whichever of 630 or more local disturbances, swaps of unlike atoms among them, lowered it, and r²SCAN relaxed it to about zero stress. Such a glass can still settle further, and a deposited film can be more porous, less pure or crystalline.", "atoms_in_a_cell": {"Ir": 45, "Ta": 55}, "in_r²SCAN_without_spin": {"density_g_cm3": 18.39, "one_cell's_rough_bulk_modulus_GPa": 260, "states_at_the_Fermi_level_per_eV_and_atom": 0.63, "mean_Bader_charges_e": {"Ir": -1.43, "Ta": 1.17}}}, "over_the_voids": {"solution_energy_eV": {"count": 6, "mean": {"r²SCAN": 0.33, "PBEsol": 0.2, "RPBE": 0.36}, "r²SCAN's_range": [-0.27, 1.21], "r²SCAN's_standard_error": 0.26, "methods'_agreement_beyond_0.05_eV": {"on_each_member's_sign": {"agree": 5, "disagree": 0, "too_close_to_tell": 1}, "on_each_pair's_order": {"agree": 13, "disagree": 1, "too_close_to_tell": 1}}}, "barrier_eV": {"count": 6, "mean": {"r²SCAN": 1.54, "PBEsol": 1.36, "RPBE": 1.39}, "r²SCAN's_range": [0.66, 2.59], "r²SCAN's_standard_error": 0.29, "methods'_agreement_beyond_0.05_eV": {"on_each_member's_sign": {"agree": 6, "disagree": 0}, "on_each_pair's_order": {"agree": 15, "disagree": 0}}}, "top_over_the_element_eV": {"count": 6, "mean": {"r²SCAN": 1.87, "PBEsol": 1.56, "RPBE": 1.75}, "r²SCAN's_range": [0.39, 2.82], "r²SCAN's_standard_error": 0.41, "methods'_agreement_beyond_0.05_eV": {"on_each_member's_sign": {"agree": 5, "disagree": 0, "too_close_to_tell": 1}, "on_each_pair's_order": {"agree": 15, "disagree": 0}}}}, "voids": [{"cell": 1, "solution_energy_eV": {"r²SCAN": 1.0, "PBEsol": 0.89, "RPBE": 1.05}, "barrier_eV": {"r²SCAN": 1.82, "PBEsol": 1.62, "RPBE": 1.64}, "top_over_the_element_eV": {"r²SCAN": 2.82, "PBEsol": 2.51, "RPBE": 2.69}, "end_over_start_eV": {"r²SCAN": -0.45, "PBEsol": -0.59, "RPBE": -0.5}, "log10_of_the_hop's_rate_per_s": {"100 °C": {"r²SCAN": -11.7, "PBEsol": -9.0, "RPBE": -9.2, "spread": 2.7}, "400 °C": {"r²SCAN": -0.5, "PBEsol": 1.0, "RPBE": 0.9, "spread": 1.5}}, "in_r²SCAN": {"start's_distance_from_the_void_Å": 1.1, "at_the_start": {"neighbours": {"Ir": {"count": 4, "shortest_Å": 2.57, "mean_Å": 3.02}, "Ta": {"count": 10, "shortest_Å": 2.67, "mean_Å": 3.09}}, "charge_e": 1.18, "volume_Å³": 14.3, "moment_μB": 0.0, "atoms_near": "Ir -0.68 1.77 -1.73; Ta -0.30 0.45 2.61; Ta -0.62 -1.63 -2.18; Ta 2.77 0.87 0.61; Ta 0.51 -2.97 0.14; Ta -2.26 -2.02 0.23; Ir 1.97 -1.38 1.86; Ta 1.66 0.30 -2.56; Ir 2.47 -1.59 -0.95; Ta -1.23 2.84 0.76; Ta -3.15 0.78 0.74; Ir -0.60 -2.25 2.45; Ta -2.74 0.04 -2.01; Ta 1.44 3.04 -0.52"}, "host_atoms_displaced_over_1_Å_at_the_start": {"Ir": 1}, "rise_in_the_cell's_pressure_on_insertion_GPa": 2.74, "estimated_change_at_a_relaxed_volume_eV": {"solution_energy": -0.16, "barrier": -0.03}, "at_the_top": {"neighbours": {"Ir": {"count": 3, "shortest_Å": 2.57, "mean_Å": 2.73}, "Ta": {"count": 9, "shortest_Å": 2.73, "mean_Å": 3.22}}, "charge_e": 1.26, "volume_Å³": 15.1, "moment_μB": 0.0, "atoms_near": "Ir -1.29 1.49 -1.64; Ta -1.17 0.24 2.46; Ir 1.77 -1.83 -1.06; Ir 1.20 -1.70 1.96; Ta 0.86 0.27 -2.79; Ta 0.94 2.81 -0.47; Ta -0.28 -3.00 0.10; Ta -1.36 -1.62 -2.17; Ta 2.49 0.83 2.07; Ta -1.85 2.77 0.63"}, "moving_most_across_the_top": "Ta, 3.3 Å from the guest", "at_the_end": {"neighbours": {"Ir": {"count": 6, "shortest_Å": 2.79, "mean_Å": 3.02}, "Ta": {"count": 10, "shortest_Å": 2.82, "mean_Å": 3.27}}, "charge_e": 1.47, "volume_Å³": 13.7, "moment_μB": 0.0}, "jump_Å": 2.46, "neighbours_left_behind": 6, "other_atoms_that_moved_over_1_Å": ["Ta 2.6", "Ir 1.6"], "band": [[0.0, 0.0], [0.1, 0.29], [0.3, 0.82], [0.6, 1.43], [0.8, 1.68], [1.0, 1.6], [1.6, 1.26], [2.0, 0.54], [2.3, 0.1], [2.4, -0.36], [2.5, -0.46]], "other_bands'_tops_eV": ["3.22 (unfinished)"], "moved_with_spin": false, "rise_in_the_cell's_pressure_from_start_to_top_GPa": 0.23}}, {"cell": 1, "solution_energy_eV": {"r²SCAN": 1.21, "PBEsol": 0.92, "RPBE": 1.21}, "barrier_eV": {"r²SCAN": 1.29, "PBEsol": 1.22, "RPBE": 1.13}, "top_over_the_element_eV": {"r²SCAN": 2.5, "PBEsol": 2.14, "RPBE": 2.35}, "end_over_start_eV": {"r²SCAN": -0.48, "PBEsol": -0.32, "RPBE": -0.5}, "log10_of_the_hop's_rate_per_s": {"100 °C": {"r²SCAN": -4.5, "PBEsol": -3.6, "RPBE": -2.4, "spread": 2.1}, "400 °C": {"r²SCAN": 3.5, "PBEsol": 4.0, "RPBE": 4.7, "spread": 1.2}}, "in_r²SCAN": {"start's_distance_from_the_void_Å": 0.9, "at_the_start": {"neighbours": {"Ir": {"count": 5, "shortest_Å": 2.7, "mean_Å": 2.82}, "Ta": {"count": 8, "shortest_Å": 2.57, "mean_Å": 3.02}}, "charge_e": 1.04, "volume_Å³": 13.2, "moment_μB": 0.0, "atoms_near": "Ta 1.85 0.55 -1.70; Ta -2.15 -0.78 1.24; Ir -0.50 2.42 -1.09; Ir 0.57 -1.98 -1.76; Ir 1.45 2.23 0.74; Ta 0.65 0.02 2.70; Ta -1.59 -0.11 -2.30; Ir -1.08 1.89 1.80; Ta 0.39 -2.68 1.10; Ir -1.80 -2.43 -0.70; Ta 3.13 0.42 0.94; Ta -2.95 2.04 -0.16"}, "host_atoms_displaced_over_1_Å_at_the_start": {}, "rise_in_the_cell's_pressure_on_insertion_GPa": 2.42, "estimated_change_at_a_relaxed_volume_eV": {"solution_energy": -0.12, "barrier": -0.03}, "at_the_top": {"neighbours": {"Ir": {"count": 5, "shortest_Å": 2.54, "mean_Å": 2.93}, "Ta": {"count": 10, "shortest_Å": 2.69, "mean_Å": 3.27}}, "charge_e": 1.38, "volume_Å³": 14.0, "moment_μB": 0.0, "atoms_near": "Ir 0.25 2.52 -0.15; Ta -1.29 -0.97 2.15; Ir 1.47 -2.12 -0.88; Ta 2.71 0.37 -0.61; Ir -0.93 -2.66 0.19; Ta -1.83 -1.01 -2.12; Ta -1.32 1.86 -2.20; Ir -0.20 1.79 2.63; Ta -2.31 2.09 0.99; Ta -3.22 -0.66 0.11; Ir 2.27 2.01 1.54; Ta 1.29 -2.66 1.86; Ta 1.44 -0.66 -3.17"}, "moving_most_across_the_top": "Ta, 3.0 Å from the guest", "at_the_end": {"neighbours": {"Ir": {"count": 5, "shortest_Å": 2.7, "mean_Å": 2.94}, "Ta": {"count": 9, "shortest_Å": 2.89, "mean_Å": 3.14}}, "charge_e": 1.42, "volume_Å³": 13.9, "moment_μB": 0.0}, "jump_Å": 2.51, "neighbours_left_behind": 6, "other_atoms_that_moved_over_1_Å": ["Ta 2.7", "Ir 1.9"], "band": [[0.0, 0.0], [0.2, 0.29], [0.5, 0.62], [0.8, 0.89], [1.0, 1.12], [1.3, 1.23], [1.4, 1.09], [1.7, 0.64], [2.2, -0.05], [2.4, -0.4], [2.5, -0.53]], "other_bands'_tops_eV": ["1.23", "1.36", "1.44 (unfinished)", "2.09 (unfinished)"], "moved_with_spin": false, "rise_in_the_cell's_pressure_from_start_to_top_GPa": 0.33}}, {"cell": 2, "solution_energy_eV": {"r²SCAN": 0.29, "PBEsol": 0.06, "RPBE": 0.23}, "barrier_eV": {"r²SCAN": 1.94, "PBEsol": 1.91, "RPBE": 1.88}, "top_over_the_element_eV": {"r²SCAN": 2.23, "PBEsol": 1.97, "RPBE": 2.11}, "end_over_start_eV": {"r²SCAN": 1.81, "PBEsol": 1.92, "RPBE": 1.78}, "log10_of_the_hop's_rate_per_s": {"100 °C": {"r²SCAN": -13.3, "PBEsol": -12.9, "RPBE": -12.6, "spread": 0.7}, "400 °C": {"r²SCAN": -1.4, "PBEsol": -1.1, "RPBE": -1.0, "spread": 0.4}}, "in_r²SCAN": {"start's_distance_from_the_void_Å": 0.3, "at_the_start": {"neighbours": {"Ir": {"count": 5, "shortest_Å": 2.56, "mean_Å": 2.67}, "Ta": {"count": 6, "shortest_Å": 2.72, "mean_Å": 2.93}}, "charge_e": 1.36, "volume_Å³": 12.8, "moment_μB": 0.0, "atoms_near": "Ir 1.38 2.15 0.08; Ir 2.49 -0.41 0.67; Ir -0.41 -1.24 2.31; Ta -0.51 -0.69 -2.58; Ir -1.73 -2.12 -0.11; Ir -2.57 0.35 -1.03; Ta -2.37 0.39 1.49; Ta -0.98 2.62 -1.02; Ta 0.88 -2.78 0.62; Ta 2.24 0.35 -1.95; Ta 0.86 1.05 2.79"}, "host_atoms_displaced_over_1_Å_at_the_start": {}, "rise_in_the_cell's_pressure_on_insertion_GPa": 2.81, "estimated_change_at_a_relaxed_volume_eV": {"solution_energy": -0.14, "barrier": 0.0}, "at_the_top": {"neighbours": {"Ir": {"count": 7, "shortest_Å": 2.56, "mean_Å": 2.9}, "Ta": {"count": 6, "shortest_Å": 2.67, "mean_Å": 3.14}}, "charge_e": 1.49, "volume_Å³": 12.5, "moment_μB": 0.0, "atoms_near": "Ir 2.06 1.02 -1.13; Ir -1.89 -0.50 -1.69; Ir 0.74 -2.13 1.38; Ta -1.77 -1.73 0.99; Ir -0.55 1.34 2.31; Ta -0.27 1.72 -2.11; Ta 1.92 0.10 2.06; Ir -2.41 1.95 0.21; Ir 2.92 -1.44 -0.33; Ta -0.03 3.24 0.55; Ir -0.86 -3.11 -1.07; Ta 0.41 -1.57 -3.11"}, "moving_most_across_the_top": "Ta, 2.7 Å from the guest", "at_the_end": {"neighbours": {"Ir": {"count": 5, "shortest_Å": 2.62, "mean_Å": 2.74}, "Ta": {"count": 7, "shortest_Å": 2.63, "mean_Å": 3.14}}, "charge_e": 1.5, "volume_Å³": 12.9, "moment_μB": 0.0}, "jump_Å": 2.19, "neighbours_left_behind": 5, "other_atoms_that_moved_over_1_Å": ["Ta 1.5"], "band": [[0.0, 0.0], [0.2, 0.07], [0.5, 0.4], [0.9, 1.03], [1.2, 1.43], [1.5, 1.78], [1.7, 1.92], [2.0, 1.91], [2.2, 1.84], [2.2, 1.73]], "other_bands'_tops_eV": ["2.63", "2.40 (unfinished)", "2.77 (unfinished)", "2.84 (unfinished)", "2.91 (unfinished)"], "moved_with_spin": false, "rise_in_the_cell's_pressure_from_start_to_top_GPa": 0.02}}, {"cell": 2, "took_the_site_of_a_host_atom": "Ta", "solution_energy_eV": {"r²SCAN": -0.16, "PBEsol": -0.34, "RPBE": -0.19}, "barrier_eV": {"r²SCAN": 2.59, "PBEsol": 2.37, "RPBE": 2.45}, "top_over_the_element_eV": {"r²SCAN": 2.43, "PBEsol": 2.03, "RPBE": 2.26}, "end_over_start_eV": {"r²SCAN": 2.51, "PBEsol": 2.34, "RPBE": 2.39}, "log10_of_the_hop's_rate_per_s": {"100 °C": {"r²SCAN": -22.1, "PBEsol": -19.1, "RPBE": -20.2, "spread": 3.0}, "400 °C": {"r²SCAN": -6.3, "PBEsol": -4.6, "RPBE": -5.2, "spread": 1.7}}, "in_r²SCAN": {"start's_distance_from_the_void_Å": 2.0, "at_the_start": {"neighbours": {"Ir": {"count": 6, "shortest_Å": 2.59, "mean_Å": 2.79}, "Ta": {"count": 7, "shortest_Å": 2.93, "mean_Å": 3.13}}, "charge_e": 1.59, "volume_Å³": 12.5, "moment_μB": 0.0, "atoms_near": "Ir -1.27 -2.12 -0.78; Ir -0.11 -0.06 2.63; Ir 0.52 1.53 -2.15; Ir 1.72 -2.29 -0.25; Ir -0.80 2.78 -0.28; Ta -2.72 0.54 -0.93; Ta 1.97 2.15 0.50; Ta 2.40 -0.70 1.69; Ir -2.50 -0.74 1.56; Ta 2.85 0.05 -1.22; Ta 0.05 -2.77 1.60; Ta -0.97 -0.17 -3.11; Ta -1.98 2.04 1.95"}, "host_atoms_displaced_over_1_Å_at_the_start": {"Ir": 1, "Ta": 2}, "rise_in_the_cell's_pressure_on_insertion_GPa": 2.93, "estimated_change_at_a_relaxed_volume_eV": {"solution_energy": -0.15, "barrier": 0.0}, "at_the_top": {"neighbours": {"Ir": {"count": 7, "shortest_Å": 2.61, "mean_Å": 2.9}, "Ta": {"count": 9, "shortest_Å": 2.91, "mean_Å": 3.3}}, "charge_e": 1.74, "volume_Å³": 12.4, "moment_μB": 0.0, "atoms_near": "Ir -2.44 -0.22 0.89; Ir -0.21 -0.56 -2.57; Ir -0.83 1.63 2.03; Ir 2.64 -0.37 0.89; Ta 2.00 2.10 0.20; Ir 0.85 -2.57 1.07; Ta 2.14 -1.88 -1.16; Ta -1.99 1.65 -1.72; Ta -0.65 -1.29 2.79; Ir -0.41 3.11 -0.49; Ta -2.43 -1.34 -1.66; Ta -1.76 -2.87 0.56; Ta 0.99 1.91 -2.67; Ir 2.95 0.55 -1.70"}, "moving_most_across_the_top": "Ir, 2.6 Å from the guest", "at_the_end": {"neighbours": {"Ir": {"count": 7, "shortest_Å": 2.63, "mean_Å": 2.93}, "Ta": {"count": 9, "shortest_Å": 2.93, "mean_Å": 3.29}}, "charge_e": 1.72, "volume_Å³": 12.6, "moment_μB": 0.0}, "jump_Å": 2.65, "neighbours_left_behind": 5, "other_atoms_that_moved_over_1_Å": ["Ir 2.2", "Ir 1.9", "Ta 1.7", "Ir 1.6", "Ir 1.4", "Ta 1.0"], "band": [[0.0, 0.0], [0.2, 0.14], [0.4, 0.6], [0.6, 0.87], [1.2, 1.38], [1.6, 1.98], [1.9, 2.29], [2.2, 2.38], [2.4, 2.47], [2.6, 2.63], [2.6, 2.56]], "other_bands'_tops_eV": ["2.49 (to no well)", "4.64 (unfinished)", "4.46 (unfinished)"], "moved_with_spin": false, "rise_in_the_cell's_pressure_from_start_to_top_GPa": 0.01}}, {"cell": 3, "solution_energy_eV": {"r²SCAN": -0.07, "PBEsol": -0.11, "RPBE": 0.01}, "barrier_eV": {"r²SCAN": 0.94, "PBEsol": 0.84, "RPBE": 0.75}, "top_over_the_element_eV": {"r²SCAN": 0.86, "PBEsol": 0.73, "RPBE": 0.76}, "end_over_start_eV": {"r²SCAN": 0.69, "PBEsol": 0.67, "RPBE": 0.57}, "log10_of_the_hop's_rate_per_s": {"100 °C": {"r²SCAN": 0.2, "PBEsol": 1.5, "RPBE": 2.7, "spread": 2.5}, "400 °C": {"r²SCAN": 6.1, "PBEsol": 6.8, "RPBE": 7.5, "spread": 1.4}}, "in_r²SCAN": {"start's_distance_from_the_void_Å": 2.5, "at_the_start": {"neighbours": {"Ir": {"count": 6, "shortest_Å": 2.57, "mean_Å": 2.92}, "Ta": {"count": 7, "shortest_Å": 2.79, "mean_Å": 3.1}}, "charge_e": 1.39, "volume_Å³": 13.2, "moment_μB": 0.0, "atoms_near": "Ir 1.34 0.01 2.19; Ir -1.79 -1.77 0.65; Ir -0.21 2.63 -0.47; Ta 2.27 1.31 -0.97; Ir -0.55 0.83 -2.62; Ta -2.73 0.81 0.43; Ta 1.23 -1.34 -2.28; Ta 1.03 -2.77 0.42; Ta -2.33 -0.95 -2.19; Ta 1.38 2.57 1.72; Ta -1.36 -0.09 3.12; Ir 3.14 -1.36 -0.12; Ir -0.76 -2.96 -1.62"}, "host_atoms_displaced_over_1_Å_at_the_start": {"Ir": 1, "Ta": 1}, "rise_in_the_cell's_pressure_on_insertion_GPa": 3.09, "estimated_change_at_a_relaxed_volume_eV": {"solution_energy": -0.19, "barrier": -0.03}, "at_the_top": {"neighbours": {"Ir": {"count": 7, "shortest_Å": 2.64, "mean_Å": 2.92}, "Ta": {"count": 7, "shortest_Å": 2.91, "mean_Å": 3.36}}, "charge_e": 1.64, "volume_Å³": 13.4, "moment_μB": 0.0, "atoms_near": "Ir 0.12 -2.63 0.16; Ir -0.75 2.58 0.29; Ir 1.60 1.89 -1.12; Ir 2.46 -0.77 0.88; Ta -2.44 0.05 -1.59; Ta 0.16 -0.90 2.83; Ir -1.91 0.75 2.22; Ir 0.38 -0.08 -3.11; Ta 2.18 -1.72 -1.80; Ta -0.62 2.15 -2.47; Ir -2.24 -1.86 1.88; Ta -0.77 -2.30 -2.55"}, "moving_most_across_the_top": "the guest", "at_the_end": {"neighbours": {"Ir": {"count": 9, "shortest_Å": 2.62, "mean_Å": 3.02}, "Ta": {"count": 7, "shortest_Å": 2.84, "mean_Å": 3.35}}, "charge_e": 1.65, "volume_Å³": 13.0, "moment_μB": 0.0}, "jump_Å": 2.26, "neighbours_left_behind": 5, "other_atoms_that_moved_over_1_Å": ["Ta 2.3", "Ir 2.2", "Ta 1.5"], "band": [[0.0, 0.0], [0.4, 0.43], [0.7, 0.25], [1.1, 0.2], [1.1, 0.29], [1.1, 0.39], [1.1, 0.47], [1.4, 0.49], [1.8, 0.88], [2.1, 0.71], [2.3, 0.6]], "other_bands'_tops_eV": ["1.31", "2.19", "4.03 (unfinished)"], "moved_with_spin": false, "rise_in_the_cell's_pressure_from_start_to_top_GPa": 0.2}}, {"cell": 3, "solution_energy_eV": {"r²SCAN": -0.27, "PBEsol": -0.23, "RPBE": -0.16}, "barrier_eV": {"r²SCAN": 0.66, "PBEsol": 0.19, "RPBE": 0.48}, "top_over_the_element_eV": {"r²SCAN": 0.39, "PBEsol": -0.05, "RPBE": 0.31}, "end_over_start_eV": {"r²SCAN": -0.37, "PBEsol": -1.07, "RPBE": -0.55}, "log10_of_the_hop's_rate_per_s": {"100 °C": {"r²SCAN": 4.0, "PBEsol": 10.4, "RPBE": 6.4, "spread": 6.4}, "400 °C": {"r²SCAN": 8.2, "PBEsol": 11.7, "RPBE": 9.6, "spread": 3.5}}, "in_r²SCAN": {"start's_distance_from_the_void_Å": 1.1, "at_the_start": {"neighbours": {"Ir": {"count": 6, "shortest_Å": 2.51, "mean_Å": 2.83}, "Ta": {"count": 7, "shortest_Å": 2.89, "mean_Å": 3.14}}, "charge_e": 1.61, "volume_Å³": 12.6, "moment_μB": 0.0, "atoms_near": "Ir -1.19 -2.21 -0.10; Ir -1.29 1.70 1.43; Ir 2.38 0.03 -1.20; Ir 1.07 -1.95 1.83; Ta 1.13 2.65 0.17; Ta 1.44 -2.40 -0.75; Ta -1.56 2.32 -1.07; Ir 0.56 1.96 -2.41; Ir -1.68 -0.36 -2.66; Ta -3.15 -0.36 0.18; Ta 2.83 0.25 1.52; Ta 0.83 -0.43 -3.26; Ta 0.47 0.66 3.31"}, "host_atoms_displaced_over_1_Å_at_the_start": {"Ir": 1, "Ta": 1}, "rise_in_the_cell's_pressure_on_insertion_GPa": 3.34, "estimated_change_at_a_relaxed_volume_eV": {"solution_energy": -0.22, "barrier": 0.13}, "at_the_top": {"neighbours": {"Ir": {"count": 7, "shortest_Å": 2.59, "mean_Å": 2.9}, "Ta": {"count": 6, "shortest_Å": 2.76, "mean_Å": 3.1}}, "charge_e": 1.52, "volume_Å³": 12.7, "moment_μB": 0.0, "atoms_near": "Ir -1.83 -1.80 -0.32; Ir 1.57 -0.56 -2.07; Ir -2.06 1.06 1.33; Ta 0.12 2.75 0.12; Ir 0.30 -2.29 1.70; Ta 2.26 -0.27 1.76; Ir 2.61 1.35 -0.32; Ta 0.87 -2.73 -0.85; Ir -0.23 1.59 -2.58; Ta -2.43 1.45 -1.17; Ta -0.44 0.16 3.36; Ta -0.63 -0.80 -3.35; Ir 1.71 2.22 2.15"}, "moving_most_across_the_top": "Ta, 4.2 Å from the guest", "at_the_end": {"neighbours": {"Ir": {"count": 6, "shortest_Å": 2.57, "mean_Å": 2.94}, "Ta": {"count": 10, "shortest_Å": 2.86, "mean_Å": 3.32}}, "charge_e": 1.6, "volume_Å³": 13.1, "moment_μB": 0.0}, "jump_Å": 2.31, "neighbours_left_behind": 5, "other_atoms_that_moved_over_1_Å": ["Ir 1.5", "Ta 1.3", "Ir 1.3", "Ir 1.2", "Ta 1.2", "Ir 1.2", "Ir 1.1", "Ta 1.1", "Ir 1.1", "Ir 1.1", "Ta 1.0"], "band": [[0.0, 0.0], [0.1, 0.26], [0.3, 0.45], [0.7, 0.51], [1.1, 0.63], [1.2, 0.41], [1.4, 0.31], [1.5, 0.24], [1.9, 0.43], [2.2, -0.23], [2.3, -0.38]], "other_bands'_tops_eV": ["0.67"], "proposed_paths_that_gave_no_band": 1, "moved_with_spin": false, "rise_in_the_cell's_pressure_from_start_to_top_GPa": -1.18}}], "run_times": ["a search for paths on the learned potential PET-MAD-S 1.6 (101 atoms): 5,646 s on 16 vCPUs (AMD EPYC).", "r²SCAN relaxations and elastic bands in our DFT code, for a guest in a void, 14 runs (101 atoms): 41 to 224 s each on one H100.", "searches for saddles and their ends with a learned potential, and not DFT, 6 runs (101 atoms): 12 to 131 s each on one shared H100.", "searches for lower electronic states, and single points in r²SCAN, PBEsol and RPBE, in our DFT code, 7 runs (100 to 101 atoms): 60 to 217 s each on one H100.", "a search for paths on the learned potential PET-MAD-S 1.6, 2 runs (101 atoms): 1,568 to 2,633 s each on 4 vCPUs (AMD EPYC, Intel Xeon).", "r²SCAN relaxation of an element's crystal in our DFT code (2 atoms): 35 s on 8 vCPUs (AMD EPYC).", "PBEsol relaxation of an element's crystal in our DFT code (2 atoms): 19 s on 8 vCPUs (AMD EPYC).", "RPBE relaxation of an element's crystal in our DFT code (2 atoms): 25 s on 8 vCPUs (AMD EPYC).", "searches for lower electronic states, and single points in r²SCAN, PBEsol and RPBE, in our DFT code, 2 runs (100 atoms): 58 to 59 s each on one H200."]}